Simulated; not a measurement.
{"formula": "BiOF", "space_group": "R-3m", "property": "refractive index and optical absorption", "method": {"name": "r²SCAN by independent particles, moved to HSE06's gap, without excitons, local fields, phonons or spin–orbit coupling", "program": "dft", "known_error": "In our tests on 54 crystals with direct gaps over 1.2 eV, it missed the refractive index measured below the gap by 3% on average, while Abbe numbers were about a quarter too high, and absorption near the edge was often only half the measured."}, "notes": ["If p, d or f levels of Bi form a band edge, spin–orbit coupling mixes them, which can brighten a weak or forbidden transition, though not one that parity forbids, and can shrink the spread between polarisations.", "The onsets share the error of HSE06's gap. In our tests on 56 compounds of Tl, Pb or Bi, HSE06 without spin–orbit coupling missed the measured gap by 0.5 eV on average, and was usually too wide.", "Coordinates of k are in the reciprocal axes of the conventional cell.", "The remaining notes are on the crystal's structure and ground state.", "With spin–orbit coupling a gap in r²SCAN is usually too narrow, so it needn't be nearer the real one than the gap without."], "caution": "Some of these results are doubtful; see the notes after them.", "structure": {"cell": {"a": 3.985, "c": 20.259}, "sites": [["Bi", "6c", 0, 0, 0.2386], ["O", "6c", 0, 0, 0.1287], ["F", "6c", 0, 0, 0.3798]], "relaxed_in": "r²SCAN", "starting_structure": "a calculated one from the Open Quantum Materials Database"}, "values": {"refractive_index_at_long_wavelengths": 2.1, "electronic_permittivity": 4.4, "refractive_index_at_589_nm": 2.15, "refractive_index_at_589_nm_by_polarisation": {"across c": 2.17, "along c": 2.12}, "birefringence_at_long_wavelengths": 0.043, "birefringence_at_589_nm": 0.051, "abbe_number": 27, "onset_of_direct_absorption_at_1_per_μm_eV": 4.84, "onset_above_band_gap_eV": 0.58, "onset_of_direct_absorption_at_10_per_μm_eV": 5.17, "direct_absorption_at_589_nm_per_μm": 0, "efficiency_of_an_ideal_solar_cell_0.5_μm_thick_by_direct_absorption_percent": 0.0}, "measured": ["Measured on BiOF (zavaritskite, P4/nmm): refractive index 2.213 (at 589 nm).", "Measured on BiOF (zavaritskite, P4/nmm): refractive index 2.213 (at 589 nm, in the basal plane)."], "ground_state": {"method": "r²SCAN", "program": "dft", "energy_above_hull_meV_per_atom": 32, "magnetic_order": "none"}, "notes_on_the_results": {"notes": ["Every transition is moved up by 0.75 eV, which makes the least direct gap 4.43 eV, as in HSE06. The band gap in HSE06 is 4.27 eV, and without phonons nothing is absorbed between the two.", "The transition across r²SCAN's least direct gap, at a point near k = (0, 0.4, 1.39), is weak: its Kane energy 2|p|²/m is 0.01 eV, as a mean over polarisations. The first transition at that point whose mean Kane energy is 1 eV or more lies 0.79 eV higher.", "Direct absorption that is under 1 per μm, but can still matter in a thick piece, begins at the least direct gap of 4.43 eV.", "Some polarisation reaches 1 per μm at 4.77 eV, and at 4.92 eV all of them do, a spread of 0.16 eV. By axis, it is first reached at 4.92 eV across c and 4.77 eV along c.", "Up to 11 eV, the mean ε₂, smoothed by 0.1 eV, has peaks of 6.4 at 6.4 eV, 9.0 at 7.4 eV and 9.3 at 8.9 eV.", "Spin–orbit coupling, which is left out, narrows the least direct gap by 0.34 eV, and may move the onsets by as much.", "The remaining notes are on the crystal's structure and ground state.", "The crystal lies 32 meV per atom above another structure of this formula, one built by analogy with a form of ScOF, in space group Pbcm.", "Another structure of this formula, a measured one (COD 1008842) in space group P4/nmm, lies 30 meV per atom below the crystal.", "Without spin–orbit coupling, a wide gap in r²SCAN of an oxide of Bi is typically within about 10% of the measured edge of absorption."]}, "run_times": {"this_property": ["HSE06 single point with band energies (6 atoms, 64 k-points, bands at 4 k-points): 13 s on 16 vCPUs (Intel Xeon).", "r²SCAN single point with independent-particle optics (6 atoms, 196 k-points, 48 bands, k·p interpolation between the k-points): 26 s on 4 vCPUs (Intel Xeon).", "r²SCAN single point with independent-particle optics (6 atoms, 196 k-points, 1 k-point for the optics, 12 empty bands): 10 s on 4 vCPUs (Intel Xeon).", "Together these used 5.9 vCPU-minutes."]}}